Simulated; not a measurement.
{"formula": "Ba2Ag2Ga", "space_group": "C2/m", "property": "plasma frequency and Fermi velocity", "method": {"name": "r²SCAN", "program": "The DFT code and BoltzTraP2 26.3.1", "known_error": "In our tests on 28 metals, its plasma frequencies missed the measured ones by 13% in the median and were mostly too high, most of all in the magnets Fe and FeSn, at 1.7 and 2.6 times the measured."}, "notes": ["BoltzTraP2 interpolated the bands from 1985 irreducible k-points. The sums over the Fermi surface are at 300 K, without spin–orbit coupling. The plasma frequency is Drude's, unscreened. All electrons are taken to have one mean free path λ, which isn't calculated. Correlations that make electrons heavier are left out.", "These are the figures of the magnetic order that is given, and can change much with that order."], "values": {"plasma_frequency_eV": 2.01, "rms_fermi_velocity_1e5_m_per_s": 2.93, "resistivity_times_mean_free_path_1e-16_ohm_m2": 39.6, "lowest_plasma_frequency_eV": 1.35, "highest_plasma_frequency_eV": 2.44, "resistivity_times_mean_free_path_along_best_axis_1e-16_ohm_m2": 29.3, "resistivity_times_mean_free_path_along_worst_axis_1e-16_ohm_m2": 72.8}, "structure": {"cell": {"a": 12.245, "b": 4.725, "c": 12.432, "beta": 115.52}, "sites": [["Ba", "4i", 0.0954, 0, 0.3916], ["Ba", "4i", 0.2993, 0, 0.8617], ["Ag", "4i", 0.0406, 0, 0.9096], ["Ag", "4i", 0.394, 0, 0.3808], ["Ga", "4i", 0.433, 0, 0.1774]], "relaxed_in": "r²SCAN", "starting_structure": "a calculated one from the Alexandria database"}, "ground_state": {"method": "r²SCAN", "program": "dft", "energy_above_hull_meV_per_atom": 66, "magnetic_order": "antiferromagnetic"}, "notes_on_the_results": {"notes": ["The plasma frequency is 2.44 eV along b, 2.09 at 7° from c and 1.35 at 7° from the normal to the bc plane, with a root mean square of 2.01. On their own k-mesh, these sums have 0.58 states per eV and atom at the Fermi level.", "The resistivity times λ is 29.3 × 10⁻¹⁶ Ω m² along b, 35.8 at 8° from c and 72.8 at 8° from the normal to the bc plane, with a harmonic mean of 39.6.", "The remaining notes are on the crystal's structure and ground state.", "Each spin is spread over several atoms or lies between them. The spin density's absolute value adds up to 0.67 μB per formula unit, and the moments within atomic spheres, without their signs, to 0.19. The state that counts as parallel spins has a net moment of 0.47 μB per formula unit. DFT often gives a metal weak moments that the real one lacks, so this one's may not be real."]}, "run_times": {"this_property": ["r²SCAN single point with band energies, 14 runs (20 atoms, 160 k-points, spin-polarised): from 2.0 min (bands at 96 k-points) to 9.5 min (bands at 397 k-points) on 16 vCPUs (Intel Xeon), summing to 79 min.", "BoltzTraP2, band interpolation and Boltzmann transport, 5 runs (20 atoms, 22 bands): from 5 s (263 irreducible k-points) to 24 s (1,985 irreducible k-points) on 4 vCPUs, summing to 49 s.", "Together these used 21 vCPU-hours."]}}